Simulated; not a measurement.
{"formula": "Na2PbNpCl8", "space_group": "P2/m", "property": "magnetic ground state among collinear orders", "method": {"name": "r²SCAN+rVV10", "program": "dft", "known_error": "On compounds of Ce, Yb and the actinides in our tests, it told rightly whether a magnet has a net moment or is an antiferromagnet in 29 of 41, and gave moments to 30 of 43 that have no magnetic order."}, "notes": ["The moments are spins alone, and a site's is that within a sphere whose radius is about 0.4 of its atom's shortest bond.", "The values with spin–orbit coupling rest on a further run, with no atom moved and the spins started along c. All the others leave it out. A small change in an actinide's spin doesn't show that the coupling matters little.", "A partly filled 5f shell has several states in r²SCAN, and a calculation can end in one that is up to 0.1 eV per atom above the lowest, with another gap and another ranking of the magnetic orders.", "The moments on neptunium are the spins alone, without the orbital moment, which opposes the spin and is usually as large or larger. The real moments on neptunium, and their order, may be quite different, or they may vanish.", "r²SCAN puts the filled 5f levels of neptunium too high and the empty ones too low, so the real gap may be much wider than r²SCAN's, as it was by 1.5 to 2 eV in our tests of three dioxides."], "caution": "Some of these results are doubtful; see the notes after them.", "structure": {"cell": {"a": 6.173, "b": 8.476, "c": 6.53, "beta": 91.67}, "sites": [["Na", "2i", 0, 0.2416, 0], ["Pb", "1g", 0.5, 0, 0.5], ["Np", "1h", 0.5, 0.5, 0.5], ["Cl", "2m", 0.2328, 0, 0.1544], ["Cl", "2n", 0.2502, 0.5, 0.1715], ["Cl", "4o", 0.2624, 0.2761, 0.6563]], "relaxed_in": "r²SCAN+rVV10", "starting_structure": "a calculated one from the Alexandria database"}, "values": {"magnetic_order": "ferromagnetic", "kind_of_order_is_decided_in_this_method": false, "net_moment_μB_per_formula_unit": 3.0, "magnetisation_T": 0.1, "site_moments_μB": {"Np": 2.86}, "with_spin_orbit": {"sizes_of_spin_moments_μB": {"Np": 2.72}, "net_spin_moment_μB_per_formula_unit": 2.87}, "without_it_on_the_same_k_points": {"sizes_of_spin_moments_μB": {"Np": 2.86}, "net_spin_moment_μB_per_formula_unit": 3.0}, "list_of_orders": [{"order": "spins opposed in all of the Np–Np pairs at 6.17 Å, none at 6.53 Å and all at 8.48 Å", "energy_meV_per_magnetic_atom": -0.1}, {"order": "spins opposed in none of the Np–Np pairs at 6.17 Å, none at 6.53 Å and all at 8.48 Å", "energy_meV_per_magnetic_atom": -0.1}, {"order": "spins opposed in all of the Np–Np pairs at 6.17 Å, none at 6.53 Å and none at 8.48 Å", "energy_meV_per_magnetic_atom": -0.1}, {"order": "spins opposed in all of the Np–Np pairs at 6.17 Å, all at 6.53 Å and all at 8.48 Å", "energy_meV_per_magnetic_atom": 0.0}, {"order": "parallel spins", "energy_meV_per_magnetic_atom": 0}]}, "ground_state": {"method": "r²SCAN+rVV10", "program": "dft", "energy_above_hull_meV_per_atom": 65}, "notes_on_the_results": {"notes": ["By their coarse meshes of k-points, the list's energies can be several meV off.", "The lowest orders that were compared lie within 1 meV per magnetic atom of each other, so in this method the crystal would order only below about 10 K, if at all, unless other pairs of spins couple more strongly.", "The magnetic order is undecided, since the lowest states are too close to rank with confidence. One of them has opposed spins and no net moment, and the values are for another.", "No state is clearly lower than this one, of those found from nine collinear starts. The list's distances and energies, per Np, are from rougher runs with fewer k-points, on the structure relaxed from parallel spins. With the full k-points, and relaxed only where that promised a gain, the best other state lies 0.1 meV per Np lower. That is so slight that parallel spins are shown by convention. The list leaves out further states, from 0.0 up."]}}